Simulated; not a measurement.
{"formula": "Ba3Sr2Cl10", "space_group": "R-3m", "property": "effective masses", "method": {"name": "r²SCAN+rVV10 without spin–orbit coupling or phonons, as the bare bands' conductivity masses, averaged over each edge's carriers at 300 K", "program": "The DFT code and BoltzTraP2 26.3.1", "known_error": "We have no test on bands as narrow as its holes', whose masses depend strongly on the functional, and whose real carriers often hop as small polarons, while in our tests the electrons' masses of 12 semiconductors were 8% off HSE06's."}, "notes": ["A carrier's mass is the harmonic mean over directions.", "The distance to the next band is the least at one k-point, among the states within 0.1 eV of the edge.", "Coordinates of k are in the reciprocal axes of the conventional cell.", "The remaining notes are on the crystal's structure and ground state.", "The gap of a halide in r²SCAN+rVV10 is typically 25 to 35% too narrow, by our tests."], "caution": "Some of these results are doubtful; see the notes after them.", "values": {"electron_mass_mₑ": 1.3, "electron_masses_by_direction_mₑ": {"in the ab plane": 1.1, "along c": 2.7}, "electron_density_of_states_mass_mₑ": 2.3, "effective_density_of_conduction_states_at_300_K_per_cm3": 8.9e+19, "conduction_bottom_at": "zone-boundary point k = (0, 0.5, 1)", "distance_to_the_next_conduction_band_eV": 0.15, "hole_mass_mₑ": 4.0, "hole_masses_by_direction_mₑ": {"in the ab plane": 2.8, "along c": 34}, "hole_density_of_states_mass_mₑ": 6.2, "effective_density_of_valence_states_at_300_K_per_cm3": 3.9e+20, "valence_top_at": "zone-boundary point k = (0, 0.5, 1)", "distance_to_the_next_valence_band_eV": 0.09}, "structure": {"cell": {"a": 5.068, "c": 61.831}, "sites": [["Ba", "3a", 0, 0, 0], ["Ba", "6c", 0, 0, 0.4028], ["Sr", "6c", 0, 0, 0.1979], ["Cl", "6c", 0, 0, 0.0515], ["Cl", "6c", 0, 0, 0.1502], ["Cl", "6c", 0, 0, 0.2461], ["Cl", "6c", 0, 0, 0.3512], ["Cl", "6c", 0, 0, 0.4538]], "relaxed_in": "r²SCAN+rVV10", "starting_structure": "a calculated one, made by putting other elements into a structure from the Materials Project or the Crystallography Open Database and relaxing it with the learned potential PET-OMat"}, "ground_state": {"method": "r²SCAN+rVV10", "program": "dft", "energy_above_hull_meV_per_atom": 22, "magnetic_order": "none"}, "notes_on_the_results": {"notes": ["HSE06 puts the conduction bottom at Γ, so the electrons' masses may differ from these."]}, "run_times": {"this_property": ["r²SCAN+rVV10 single point with band energies, 5 runs (15 atoms, 25 k-points): from 11 s (bands at 88 k-points) to 55 s (bands at 320 k-points) on 16 vCPUs, summing to 2.2 min.", "r²SCAN+rVV10 single point with band energies (15 atoms, 25 k-points, bands at 10 k-points): 13 s on 4 vCPUs (Intel Xeon).", "BoltzTraP2, band interpolation and Boltzmann transport (15 atoms, 10 bands, 185 irreducible k-points): 13 s on 4 vCPUs (Intel Xeon).", "Together these used 36 vCPU-minutes."]}}